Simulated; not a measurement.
{"material": "amorphous Ge₂₂Sb₂₂Se₅₆", "nominal_atomic_percent": {"Ge": 22.0, "Sb": 22.0, "Se": 56.0}, "how_its_cells_were_made": "A learned potential (a NEP) cooled 6 melts of about 100 atoms (starting temperature 1200 K) at 0.7 K/ps, under 0.3 GPa, and another, PET-MAD, annealed them. VASP, in r²SCAN+rVV10 without spin, then relaxed each glass's atoms and volume at 0 K. The melts were cooled under a load, which was chosen to bring six trial glasses near their measured densities. So fast a quench leaves more disorder than a real glass has, and the composition may really crystallise or unmix.", "cells": 6, "density": {"method": "The volume that VASP's r²SCAN+rVV10 gave after the learned potential's quench.", "known_error": "It was about 4% under the measured density in 32 chalcogenide glasses and films.", "g_per_cm3": 4.88}, "thermal_conductivity": {"method": "Calculated by the harmonic theory of Allen and Feldman, in r²SCAN+rVV10 without spin, by our plane-wave PAW DFT code. That relaxed each cell's atoms again at its volume, to 0.003 eV/Å, and found its force constants by perturbation theory, at 300 eV and Γ. They were interpolated to 4×4×4 wavevectors, with the long-ranged forces of the Born charges. A mode's diffusivity sums its couplings to the others by the heat flux, and we gave that sum's delta function a Gaussian's standard deviation of 0.37 to 0.38 meV, which is four spacings of the lower half of the modes. The modes have Bose–Einstein statistics, and the structure is frozen at every temperature. Anharmonicity, the long free paths of sound waves, any electrons' heat and a film's interfaces are left out.", "known_error": "It usually reads low, and it failed its check on changes. For about 35 chalcogenide glasses and films at room temperature, it gave a median of about 0.75 of the measured value, and 0.6 to 1.15 for eight in ten. Most bulk selenides read about 0.7, as did Ge₂Sb₂Te₅, the best-measured film, while one laboratory's films and two Te-rich glasses mostly read high. It followed the changes among bulk Ge–Ga–Se glasses, but among like tellurides it did worse than assuming none. Other temperatures are unchecked, and many such glasses soften or crystallise below 600 K.", "numerical_tests": "In tests on about ten chalcogenide cells, another k-point moved the value at 300 K by up to 4%, and the recommended 500 eV by about 1% at most. Leaving out the Born charges' forces lowered it by 2 to 6%. VASP's force constants, with our own sum, gave 7% more in one cell. Twice the atoms moved GeSe₂'s by −1 ± 3%.", "cautions": ["Some of these results are doubtful; see the notes after them."], "at_300_k_w_per_m_k": 0.161, "its_standard_error_over_the_cells": 0.004, "by_cell_at_300_k_w_per_m_k": {"1": 0.15, "2": 0.176, "3": 0.162, "4": 0.155, "5": 0.165, "6": 0.16}, "thermal_diffusivity_at_300_k_mm2_per_s": 0.121, "by_temperature_w_per_m_k": {"100 K": 0.146, "150 K": 0.155, "200 K": 0.159, "250 K": 0.16, "300 K": 0.161, "400 K": 0.163, "500 K": 0.163, "600 K": 0.163}, "notes_on_the_results": {"cautions": ["In cells 2 and 3, some interpolated modes away from Γ are imaginary, and are left out."]}}, "minimum_thermal_conductivity": {"method": "Cahill and Pohl's formula, for comparison, with the speeds of sound from Voigt's averages of VASP's r²SCAN+rVV10 elastic constants. For those a learned potential proposed how the ions follow a strain.", "known_error": "It reads high. For about 35 chalcogenides, the value at 300 K was a median 1.3 times the measured one, and 1.1 to 2.1 for eight in ten. Such cells' Young's moduli average about 14% under the measured ones, so the speeds are probably a little low.", "longitudinal_and_transverse_speeds_km_per_s": [2.37, 1.27], "at_300_k_w_per_m_k": 0.28, "at_high_temperature_w_per_m_k": 0.28}, "thermodynamics": {"method": "Our harmonic sums over the same r²SCAN+rVV10 modes of our DFT code, at constant volume.", "known_error": "They weren't checked against measurements. They leave out anharmonicity, expansion, the glass transition and the configurational entropy.", "heat_capacity_j_per_g_k": {"100 K": 0.208, "150 K": 0.244, "200 K": 0.261, "250 K": 0.269, "300 K": 0.274, "400 K": 0.28, "500 K": 0.282, "600 K": 0.283}, "vibrational_entropy_at_300_k_j_per_k_and_mole_of_atoms": 42.5, "zero_point_energy_mev_per_atom": 24.6}, "vibrations": {"method": "Our sums over the same harmonic r²SCAN+rVV10 modes and Allen–Feldman diffusivities of our DFT code, with the cells pooled. A participation ratio is 1 where all atoms share a mode's energy equally.", "known_error": "They weren't checked against measurements. In four cells of various glasses, VASP's wavenumbers agreed within about 5 cm⁻¹ (root mean square). So small a cell describes the lowest band poorly, and overstates a localised mode's participation ratio.", "columns": ["per cent of the modes", "their mean diffusivity in mm²/s", "per cent of the conductivity at 300 K", "their mean participation ratio at Γ", "per cent of the infrared intensity at Γ, by the Born charges of every cell"], "by_wavenumber_per_cm": {"0 to 20": [2.4, 0.539, 11.2, 0.37, 0.6], "20 to 40": [8.5, 0.301, 22.2, 0.47, 2.4], "40 to 60": [11.0, 0.214, 20.4, 0.46, 3.4], "60 to 80": [12.0, 0.156, 16.0, 0.46, 5.0], "80 to 100": [10.7, 0.117, 10.7, 0.42, 6.3], "100 to 120": [8.1, 0.08, 5.5, 0.33, 6.5], "120 to 140": [5.0, 0.059, 2.4, 0.22, 6.3], "140 to 160": [4.6, 0.046, 1.8, 0.15, 8.6], "160 to 180": [6.0, 0.05, 2.5, 0.17, 12.9], "180 to 200": [7.7, 0.047, 2.9, 0.19, 12.6], "200 to 220": [8.3, 0.04, 2.6, 0.19, 9.7], "220 to 240": [3.7, 0.019, 0.6, 0.09, 5.3], "240 to 260": [3.2, 0.016, 0.4, 0.08, 6.1], "260 to 280": [3.8, 0.015, 0.4, 0.08, 6.2], "280 to 300": [3.3, 0.012, 0.3, 0.06, 5.2], "300 to 320": [1.7, 0.01, 0.1, 0.04, 2.9]}}, "dielectric_response": {"method": "Perturbation theory in r²SCAN+rVV10 by our DFT code, on one shifted k-point, with the ions' part from the harmonic modes at Γ. One soft mode can dominate that part in a cell, so these are medians over every cell.", "known_error": "These weren't checked against measurements, and defect levels in a quenched cell's gap can inflate them. In 99 chalcogenide cells the electronic constant was a median 6% above that of a method in VASP, and the static one 9%. In cells 1, 2, 3, 5 and 6, the program warned that the k-points may be too few for this response.", "electronic_dielectric_constant": 10.7, "static_dielectric_constant": 24.6, "mean_born_charges_e": {"Ge": 2.27, "Sb": 2.5, "Se": -1.88}}, "run_times": ["r²SCAN+rVV10 relaxation, perturbation theory with a field and Allen–Feldman sums in our DFT code, 6 runs (100 atoms): 808 to 1,011 s each on 16 vCPUs (AMD EPYC)."]}